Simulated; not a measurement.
{"pair": "Nb–Pd", "atomic_numbers": [41, 46], "series": ["Short-range repulsion between Nb and another atom", "Short-range repulsion between Pd and another atom"], "about": "The energy of two neutral atoms as they're pushed together, over that of the separate atoms in the same method. It sets how an ion scatters and slows in plasma etching, sputtering and implantation. Each value is that of the lowest electronic state found with the nuclei at rest. A real collision can be too fast to stay in that state, and can eject electrons, and in a solid the neighbours change the last few eV.", "method": "All-electron calculations in PySCF, spin-unrestricted, with scalar relativity (spin-free X2C), Gaussian nuclei, density fitting and no spin–orbit coupling. The basis is Dyall's uncontracted all-electron triple-zeta one, to which we added even-tempered diffuse functions, and d and f functions in its gaps. It has no counterpoise correction. Of the functionals, r²SCAN is the main one, and only ωB97M-V has a term for dispersion.", "search": "At each distance r²SCAN searched the spins and the numbers of filled σ, π, δ and φ orbitals, in the like double-zeta basis, with real orbitals and the symmetry C2v. It moved one electron at a time, tried the neighbouring distances' configurations and orbitals, and tried opposite spins on the two atoms. The other methods ranked up to twelve of its configurations within 2 eV of its lowest, in that basis. Its own lowest few and each of theirs were then run in the triple-zeta basis, where each method gives its lowest. They all start from r²SCAN's orbitals, so they can miss a state that it puts higher or lacks, as where Hartree–Fock would part the two spins further, or slide into another of the same symmetry. No solution's stability was tested, so one may be a saddle point, and too high. For each free atom, up to eight within 2 eV were run in every method. A d-block atom was also run from every high-spin filling of its s and d orbitals, and of their hybrids. Under about 100 eV, Hartree–Fock then made a like search of its own for the pair, and gives the lower of its two results. MP2 and CCSD(T) weren't run on that search's states.", "correlated_methods": "CCSD(T) is unrestricted MP2 in the triple-zeta basis, plus the difference between CCSD(T) and MP2 in the double-zeta one, without its highest empty orbitals. For the pair it's the lowest over the configurations that are lowest in r²SCAN, ωB97M-V or MP2. A run with an amplitude over 0.6 has broken down, and isn't counted, for the pair or for an atom. CCSD(T) also needs the same Hartree–Fock determinant in both bases. So under 100 eV it isn't given where a jump in the difference between their MP2 correlation energies suggests otherwise, as at about 0.2% of points. MP2 and CCSD(T) correlate the outer 31 of the 87 electrons, and are given only at distances where a gap still lies between those and the rest. In MP2 tests of four heavy pairs that freeze shallow shells, that raised the repulsion by up to 4% at 20 to 110 eV, and by up to 16% at a few eV.", "formulas": "ZBL, Kr–C and Molière aren't calculations of this pair. They're the general screened Coulomb formulas that simulators of sputtering and implantation use, with the last two on Firsov's screening length, as in SDTrimSP's manual (Mutzke et al., report IPP 2019-02).", "numerical_checks": "A sample of 89 pairs was searched again, about twice as widely. Atoms with open d shells are the hardest to search, and there is one such atom in 39 of those pairs, and two in 14. Of the sample's 1845 distances, the second search was over 0.05 eV lower at 5 (at worst by 0.08 eV, for Mg–La at 2.2 Å, or 4% of its energy of 2.11 eV), and the first at 4 (at worst by 0.12 eV, for Br–Zr at 2 Å, or 7.1% of its energy of -1.67 eV). At 24 test geometries of 12 pairs, a much finer grid, exact integrals on the same density, and dropping fewer nearly dependent functions each moved r²SCAN's repulsion by at most 0.004 eV, and at most 0.7%.", "lab_check": "This sort of pair hasn't been checked against measurements, which we have only for pairs of noble gases. Pairs of noble gases missed our check against 26 curves of 14 pairs, which were fitted to the scattering of fast beams between 1954 and 1974, and mostly come from one review (Leonas, Sov. Phys. Usp. 15, 266 (1973)). At the middles of those curves, from 0.4 to 78 eV, r²SCAN's closest approach is off by a mean 5.4% (the mark was 5%, the signed mean is +3.7% and the worst 13%), CCSD(T)'s by 5.4% and the ZBL formula's by 9.7%. In its changes between pairs, of a mean 0.61 Å, r²SCAN is off by 21% (the mark was a third), with the right sign in 219 of the 222 over 0.1 Å.", "doubts": ["Some of these results are doubtful; see the notes after them."], "free_atoms_in_r²SCAN": {"Nb": {"spin": 5, "highest_filled_level_eV": -3.62}, "Pd": {"spin": 0, "highest_filled_level_eV": -4.03, "spin_in_other_methods": {"Hartree–Fock": 2}}}, "energies_eV": [{"distance_Å": 0.3, "r²SCAN": 11101.2, "LDA": 11073.9, "PBE0": 11094.4, "ωB97M-V": 11100.7, "Hartree–Fock": 11113.8, "ZBL": 11414.9, "Kr–C": 10838.0, "Molière": 11527.7}, {"distance_Å": 0.35, "r²SCAN": 7610.8, "LDA": 7588.2, "PBE0": 7605.9, "ωB97M-V": 7611.2, "Hartree–Fock": 7624.4, "ZBL": 7639.1, "Kr–C": 7241.7, "Molière": 8060.7}, {"distance_Å": 0.4, "r²SCAN": 5306.1, "LDA": 5287.3, "PBE0": 5302.1, "ωB97M-V": 5305.8, "Hartree–Fock": 5317.2, "ZBL": 5291.7, "Kr–C": 4996.8, "Molière": 5812.0}, {"distance_Å": 0.45, "r²SCAN": 3739.7, "LDA": 3724.6, "PBE0": 3737.0, "ωB97M-V": 3739.7, "Hartree–Fock": 3748.6, "MP2": 3743.6, "CCSD(T)": 3744.0, "ZBL": 3768.2, "Kr–C": 3538.4, "Molière": 4282.9}, {"distance_Å": 0.5, "r²SCAN": 2723.8, "LDA": 2711.8, "PBE0": 2721.7, "ωB97M-V": 2724.1, "Hartree–Fock": 2730.0, "MP2": 2726.0, "CCSD(T)": 2726.5, "ZBL": 2744.2, "Kr–C": 2560.1, "Molière": 3207.2}, {"distance_Å": 0.6, "r²SCAN": 1552.7, "LDA": 1544.3, "PBE0": 1551.6, "ωB97M-V": 1553.6, "Hartree–Fock": 1558.4, "MP2": 1555.1, "CCSD(T)": 1555.6, "ZBL": 1533.6, "Kr–C": 1411.2, "Molière": 1860.5}, {"distance_Å": 0.7, "r²SCAN": 921.5, "LDA": 914.7, "PBE0": 920.5, "ωB97M-V": 922.1, "Hartree–Fock": 926.3, "MP2": 923.4, "CCSD(T)": 923.7, "ZBL": 903.3, "Kr–C": 820.2, "Molière": 1113.7}, {"distance_Å": 0.8, "r²SCAN": 541.1, "LDA": 535.8, "PBE0": 540.3, "ωB97M-V": 541.6, "Hartree–Fock": 544.9, "MP2": 541.8, "CCSD(T)": 542.3, "ZBL": 553.2, "Kr–C": 495.5, "Molière": 681.3}, {"distance_Å": 0.9, "r²SCAN": 318.3, "LDA": 314.5, "PBE0": 317.9, "ωB97M-V": 318.8, "Hartree–Fock": 321.2, "MP2": 318.5, "CCSD(T)": 318.9, "ZBL": 349.3, "Kr–C": 308.0, "Molière": 423.5}, {"distance_Å": 1.0, "r²SCAN": 191.1, "LDA": 188.1, "PBE0": 190.9, "ωB97M-V": 191.7, "Hartree–Fock": 193.7, "MP2": 191.0, "CCSD(T)": 191.4, "ZBL": 226.3, "Kr–C": 195.6, "Molière": 266.6}, {"distance_Å": 1.1, "r²SCAN": 116.8, "LDA": 114.1, "PBE0": 116.7, "ωB97M-V": 117.4, "Hartree–Fock": 119.6, "MP2": 116.4, "CCSD(T)": 117.1, "ZBL": 149.9, "Kr–C": 126.2, "Molière": 169.5}, {"distance_Å": 1.2, "r²SCAN": 71.59, "LDA": 69.16, "PBE0": 71.59, "ωB97M-V": 72.18, "Hartree–Fock": 74.7, "MP2": 70.85, "CCSD(T)": 71.65, "ZBL": 101.2, "Kr–C": 82.44, "Molière": 108.7}, {"distance_Å": 1.3, "r²SCAN": 43.35, "LDA": 41.06, "PBE0": 43.44, "ωB97M-V": 44.01, "Hartree–Fock": 46.71, "MP2": 42.41, "CCSD(T)": 43.32, "ZBL": 69.59, "Kr–C": 54.37, "Molière": 70.19}, {"distance_Å": 1.4, "r²SCAN": 25.63, "LDA": 23.43, "PBE0": 25.83, "ωB97M-V": 26.34, "Hartree–Fock": 29.27, "MP2": 24.52, "CCSD(T)": 25.53, "ZBL": 48.64, "Kr–C": 36.13, "Molière": 45.59}, {"distance_Å": 1.5, "r²SCAN": 14.53, "LDA": 12.42, "PBE0": 14.83, "ωB97M-V": 15.31, "Hartree–Fock": 18.42, "MP2": 13.29, "CCSD(T)": 14.39, "ZBL": 34.5, "Kr–C": 24.16, "Molière": 29.76}, {"distance_Å": 1.6, "r²SCAN": 7.601, "LDA": 5.602, "PBE0": 8.011, "ωB97M-V": 8.477, "Hartree–Fock": 11.71, "MP2": 6.302, "CCSD(T)": 7.436, "ZBL": 24.81, "Kr–C": 16.24, "Molière": 19.52}, {"distance_Å": 1.8, "r²SCAN": 0.683, "LDA": -1.088, "PBE0": 1.263, "ωB97M-V": 1.756, "Hartree–Fock": 4.938, "MP2": -0.556, "CCSD(T)": 0.512, "ZBL": 13.29, "Kr–C": 7.434, "Molière": 8.49}, {"distance_Å": 2.0, "r²SCAN": -1.868, "LDA": -3.384, "PBE0": -1.243, "ωB97M-V": -0.768, "Hartree–Fock": 1.877, "MP2": -1.736, "CCSD(T)": -1.893, "ZBL": 7.406, "Kr–C": 3.448, "Molière": 3.739}, {"distance_Å": 2.2, "r²SCAN": -2.63, "LDA": -3.913, "PBE0": -2.043, "ωB97M-V": -1.661, "Hartree–Fock": 0.619, "MP2": -2.43, "CCSD(T)": -2.663, "ZBL": 4.255, "Kr–C": 1.616, "Molière": 1.663}], "closest_approach": {"about": "The turning point of a head-on collision with that energy in the centre-of-mass frame, by interpolating each method's energies.", "values": [{"energy_eV": 1, "distance_Å": {"r²SCAN": 1.784, "LDA": 1.712, "PBE0": 1.814, "ωB97M-V": 1.842, "Hartree–Fock": 2.117, "MP2": 1.72, "CCSD(T)": 1.776, "ZBL": 2.761, "Kr–C": 2.328, "Molière": 2.327}, "formulas'_errors_in_%_of_r²SCAN's_distance": {"ZBL": 54.8, "Kr–C": 30.5, "Molière": 30.4}, "of_the_methods_but_Hartree–Fock": {"spread_in_%_of_r²SCAN's_distance": 7.3, "against_ZBL": "all stop the atoms closer together"}}, {"energy_eV": 3, "distance_Å": {"r²SCAN": 1.709, "LDA": 1.656, "PBE0": 1.726, "ωB97M-V": 1.744, "Hartree–Fock": 1.906, "MP2": 1.665, "CCSD(T)": 1.702, "ZBL": 2.331, "Kr–C": 2.037, "Molière": 2.054}, "formulas'_errors_in_%_of_r²SCAN's_distance": {"ZBL": 36.4, "Kr–C": 19.2, "Molière": 20.2}, "of_the_methods_but_Hartree–Fock": {"spread_in_%_of_r²SCAN's_distance": 5.2, "against_ZBL": "all stop the atoms closer together"}}, {"energy_eV": 10, "distance_Å": {"r²SCAN": 1.56, "LDA": 1.53, "PBE0": 1.565, "ωB97M-V": 1.573, "Hartree–Fock": 1.636, "MP2": 1.541, "CCSD(T)": 1.557, "ZBL": 1.896, "Kr–C": 1.724, "Molière": 1.76}, "formulas'_errors_in_%_of_r²SCAN's_distance": {"ZBL": 21.6, "Kr–C": 10.5, "Molière": 12.9}, "of_the_methods_but_Hartree–Fock": {"spread_in_%_of_r²SCAN's_distance": 2.7, "against_ZBL": "all stop the atoms closer together"}}, {"energy_eV": 30, "distance_Å": {"r²SCAN": 1.371, "LDA": 1.357, "PBE0": 1.372, "ωB97M-V": 1.375, "Hartree–Fock": 1.395, "MP2": 1.364, "CCSD(T)": 1.37, "ZBL": 1.542, "Kr–C": 1.446, "Molière": 1.498}, "formulas'_errors_in_%_of_r²SCAN's_distance": {"ZBL": 12.5, "Kr–C": 5.5, "Molière": 9.3}, "of_the_methods_but_Hartree–Fock": {"spread_in_%_of_r²SCAN's_distance": 1.3, "against_ZBL": "all stop the atoms closer together"}}, {"energy_eV": 100, "distance_Å": {"r²SCAN": 1.132, "LDA": 1.127, "PBE0": 1.132, "ωB97M-V": 1.133, "Hartree–Fock": 1.138, "MP2": 1.131, "CCSD(T)": 1.132, "ZBL": 1.203, "Kr–C": 1.154, "Molière": 1.219}, "formulas'_errors_in_%_of_r²SCAN's_distance": {"ZBL": 6.3, "Kr–C": 2.0, "Molière": 7.7}, "of_the_methods_but_Hartree–Fock": {"spread_in_%_of_r²SCAN's_distance": 0.6, "against_ZBL": "all stop the atoms closer together"}}, {"energy_eV": 300, "distance_Å": {"r²SCAN": 0.911, "LDA": 0.909, "PBE0": 0.911, "ωB97M-V": 0.912, "Hartree–Fock": 0.913, "MP2": 0.912, "CCSD(T)": 0.912, "ZBL": 0.934, "Kr–C": 0.906, "Molière": 0.974}, "formulas'_errors_in_%_of_r²SCAN's_distance": {"ZBL": 2.5, "Kr–C": -0.6, "Molière": 6.9}, "of_the_methods_but_Hartree–Fock": {"spread_in_%_of_r²SCAN's_distance": 0.3, "against_ZBL": "all stop the atoms closer together"}}, {"energy_eV": 1000, "distance_Å": {"r²SCAN": 0.684, "LDA": 0.683, "PBE0": 0.684, "ωB97M-V": 0.684, "Hartree–Fock": 0.685, "MP2": 0.685, "CCSD(T)": 0.685, "ZBL": 0.68, "Kr–C": 0.663, "Molière": 0.722}, "formulas'_errors_in_%_of_r²SCAN's_distance": {"ZBL": -0.6, "Kr–C": -3.2, "Molière": 5.4}, "of_the_methods_but_Hartree–Fock": {"spread_in_%_of_r²SCAN's_distance": 0.3, "against_ZBL": "all stop the atoms farther apart"}}, {"energy_eV": 3000, "distance_Å": {"r²SCAN": 0.4843, "LDA": 0.4836, "PBE0": 0.4842, "ωB97M-V": 0.4843, "Hartree–Fock": 0.4847, "MP2": 0.4844, "CCSD(T)": 0.4845, "ZBL": 0.4856, "Kr–C": 0.4751, "Molière": 0.512}, "formulas'_errors_in_%_of_r²SCAN's_distance": {"ZBL": 0.3, "Kr–C": -1.9, "Molière": 5.7}, "of_the_methods_but_Hartree–Fock": {"spread_in_%_of_r²SCAN's_distance": 0.2, "against_ZBL": "all stop the atoms closer together"}}]}, "momentum_transfer_cross_section": {"about": "The classical scattering integral of 1 − cos θ over the impact area, at that energy in the centre-of-mass frame, by our own quadrature. A calculated curve counts only where it's positive, so the pair's attraction is left out. The nuclear stopping is the energy that the moving atom loses to one at rest, integrated over the impact area, and so is that area times half its loss in a head-on collision. It's for the elements' mean masses, and leaves out electronic stopping.", "values": [{"energy_eV": 100, "area_Å²": {"r²SCAN": 4.57, "LDA": 4.53, "PBE0": 4.57, "ωB97M-V": 4.58, "MP2": 4.57, "CCSD(T)": 4.57, "ZBL": 5.27, "Kr–C": 4.8, "Molière": 5.28}, "formulas'_errors_in_%_of_r²SCAN's_area": {"ZBL": 15.3, "Kr–C": 5.0, "Molière": 15.5}, "nuclear_stopping": {"Nb on Pd": {"energy_in_the_laboratory_eV": 187, "eV_Å²": {"r²SCAN": 426.0, "ZBL": 491.0}}, "Pd on Nb": {"energy_in_the_laboratory_eV": 215, "eV_Å²": {"r²SCAN": 488.0, "ZBL": 563.0}}}}, {"energy_eV": 300, "area_Å²": {"r²SCAN": 3.04, "LDA": 3.02, "PBE0": 3.03, "ωB97M-V": 3.04, "MP2": 3.04, "CCSD(T)": 3.04, "ZBL": 3.25, "Kr–C": 3.04, "Molière": 3.47}, "formulas'_errors_in_%_of_r²SCAN's_area": {"ZBL": 7.1, "Kr–C": 0.3, "Molière": 14.4}, "nuclear_stopping": {"Nb on Pd": {"energy_in_the_laboratory_eV": 562, "eV_Å²": {"r²SCAN": 849.0, "ZBL": 909.0}}, "Pd on Nb": {"energy_in_the_laboratory_eV": 644, "eV_Å²": {"r²SCAN": 972.0, "ZBL": 1040.0}}}}, {"energy_eV": 1000, "area_Å²": {"r²SCAN": 1.78, "LDA": 1.78, "PBE0": 1.78, "ωB97M-V": 1.78, "MP2": 1.79, "CCSD(T)": 1.78, "ZBL": 1.78, "Kr–C": 1.69, "Molière": 1.99}, "formulas'_errors_in_%_of_r²SCAN's_area": {"ZBL": 0.0, "Kr–C": -5.2, "Molière": 11.9}, "nuclear_stopping": {"Nb on Pd": {"energy_in_the_laboratory_eV": 1873, "eV_Å²": {"r²SCAN": 1660.0, "ZBL": 1660.0}}, "Pd on Nb": {"energy_in_the_laboratory_eV": 2145, "eV_Å²": {"r²SCAN": 1900.0, "ZBL": 1900.0}}}}, {"energy_eV": 3000, "area_Å²": {"r²SCAN": 0.956, "LDA": 0.953, "PBE0": 0.955, "ωB97M-V": 0.956, "MP2": 0.957, "CCSD(T)": 0.957, "ZBL": 0.947, "Kr–C": 0.904, "Molière": 1.07}, "formulas'_errors_in_%_of_r²SCAN's_area": {"ZBL": -0.9, "Kr–C": -5.4, "Molière": 11.7}, "nuclear_stopping": {"Nb on Pd": {"energy_in_the_laboratory_eV": 5619, "eV_Å²": {"r²SCAN": 2670.0, "ZBL": 2650.0}}, "Pd on Nb": {"energy_in_the_laboratory_eV": 6436, "eV_Å²": {"r²SCAN": 3060.0, "ZBL": 3030.0}}}}]}, "electronic_states": {"about": "In r²SCAN. The screening is the energy as a share of the bare nuclei's repulsion. The spin is the excess of electrons with one spin over those with the other, or 2S. Where S² is well over S(S + 1), the determinant mixes several spin states, and its spin needn't be the true ground state's. Other methods' spins are given where their lowest configuration's differs. A dipole is positive if the second atom's end is. The next configuration's energy is over the lowest's, and is given only where one that was run lies within 1 eV. It has to differ in its numbers of σ, π, δ or φ electrons, or of doubly filled orbitals.", "values": [{"distance_Å": 0.3, "screening": 0.123, "electrons": "32 σ, 39 π, 12 δ, 4 φ", "spin": 1, "S²": 0.76, "highest_filled_level_eV": -4.37, "dipole_D": 0.87, "next_configuration_eV": 0.62, "starts_tried": 15}, {"distance_Å": 0.35, "screening": 0.0981, "electrons": "33 σ, 38 π, 12 δ, 4 φ", "spin": 3, "S²": 3.76, "highest_filled_level_eV": -4.35, "dipole_D": -3.23, "starts_tried": 22}, {"distance_Å": 0.4, "screening": 0.0782, "electrons": "35 σ, 36 π, 12 δ, 4 φ", "spin": 1, "S²": 0.75, "highest_filled_level_eV": -3.38, "dipole_D": -0.68, "spin_in_other_methods": {"Hartree–Fock": 3}, "next_configuration_eV": 0.12, "starts_tried": 22}, {"distance_Å": 0.45, "screening": 0.062, "electrons": "36 σ, 37 π, 12 δ, 2 φ", "spin": 1, "S²": 1.41, "highest_filled_level_eV": -3.65, "dipole_D": -2.12, "spin_in_other_methods": {"PBE0": 3, "Hartree–Fock": 3, "MP2": 3, "CCSD(T)": 3}, "next_configuration_eV": 0.33, "starts_tried": 29}, {"distance_Å": 0.5, "screening": 0.0501, "electrons": "35 σ, 38 π, 14 δ", "spin": 5, "S²": 8.75, "highest_filled_level_eV": -4.18, "dipole_D": -2.04, "spin_in_other_methods": {"LDA": 3, "ωB97M-V": 3, "CCSD(T)": 3}, "next_configuration_eV": 0.0, "starts_tried": 25}, {"distance_Å": 0.6, "screening": 0.0343, "electrons": "35 σ, 38 π, 14 δ", "spin": 5, "S²": 8.75, "highest_filled_level_eV": -3.14, "dipole_D": -3.22, "spin_in_other_methods": {"ωB97M-V": 3, "CCSD(T)": 3}, "next_configuration_eV": 0.37, "starts_tried": 19}, {"distance_Å": 0.7, "screening": 0.0238, "electrons": "36 σ, 38 π, 13 δ", "spin": 3, "S²": 3.91, "highest_filled_level_eV": -4.14, "dipole_D": -3.8, "spin_in_other_methods": {"Hartree–Fock": 5}, "next_configuration_eV": 0.39, "starts_tried": 25}, {"distance_Å": 0.8, "screening": 0.0159, "electrons": "36 σ, 38 π, 13 δ", "spin": 3, "S²": 3.8, "highest_filled_level_eV": -3.45, "dipole_D": -3.79, "next_configuration_eV": 0.56, "starts_tried": 22}, {"distance_Å": 0.9, "screening": 0.0105, "electrons": "36 σ, 38 π, 13 δ", "spin": 3, "S²": 3.8, "highest_filled_level_eV": -3.71, "dipole_D": -4.03, "next_configuration_eV": 0.68, "starts_tried": 22}, {"distance_Å": 1.0, "screening": 0.00704, "electrons": "36 σ, 38 π, 13 δ", "spin": 3, "S²": 3.8, "highest_filled_level_eV": -4.09, "dipole_D": -4.27, "next_configuration_eV": 0.4, "starts_tried": 23}, {"distance_Å": 1.1, "screening": 0.00473, "electrons": "36 σ, 37 π, 14 δ", "spin": 3, "S²": 3.79, "highest_filled_level_eV": -3.69, "dipole_D": -3.11, "spin_in_other_methods": {"MP2": 1}, "next_configuration_eV": 0.03, "starts_tried": 23}, {"distance_Å": 1.2, "screening": 0.00316, "electrons": "37 σ, 36 π, 14 δ", "spin": 3, "S²": 3.76, "highest_filled_level_eV": -3.55, "dipole_D": -0.65, "next_configuration_eV": 0.03, "starts_tried": 21}, {"distance_Å": 1.3, "screening": 0.00208, "electrons": "37 σ, 36 π, 14 δ", "spin": 3, "S²": 3.76, "highest_filled_level_eV": -3.62, "dipole_D": -1.0, "next_configuration_eV": 0.26, "starts_tried": 18}, {"distance_Å": 1.4, "screening": 0.00132, "electrons": "37 σ, 36 π, 14 δ", "spin": 3, "S²": 3.76, "highest_filled_level_eV": -3.67, "dipole_D": -1.25, "next_configuration_eV": 0.47, "starts_tried": 16}, {"distance_Å": 1.5, "screening": 0.000802, "electrons": "37 σ, 36 π, 14 δ", "spin": 3, "S²": 3.76, "highest_filled_level_eV": -3.72, "dipole_D": -1.44, "next_configuration_eV": 0.63, "starts_tried": 16}, {"distance_Å": 1.6, "screening": 0.000448, "electrons": "37 σ, 36 π, 14 δ", "spin": 3, "S²": 3.76, "highest_filled_level_eV": -3.75, "dipole_D": -1.62, "next_configuration_eV": 0.66, "starts_tried": 16}, {"distance_Å": 1.8, "screening": 4.53e-05, "electrons": "37 σ, 36 π, 14 δ", "spin": 3, "S²": 3.77, "highest_filled_level_eV": -3.79, "dipole_D": -2.0, "next_configuration_eV": 0.37, "starts_tried": 19}, {"distance_Å": 2.0, "screening": -0.000138, "electrons": "37 σ, 36 π, 14 δ", "spin": 3, "S²": 3.78, "highest_filled_level_eV": -3.79, "dipole_D": -2.18, "next_configuration_eV": 0.17, "starts_tried": 19}, {"distance_Å": 2.2, "screening": -0.000213, "electrons": "37 σ, 36 π, 14 δ", "spin": 3, "S²": 3.83, "highest_filled_level_eV": -3.96, "dipole_D": -2.23, "next_configuration_eV": 0.1, "starts_tried": 20}]}, "convergence_with_the_basis": [{"distance_Å": 0.5, "r²SCAN_eV": {"double_zeta": 2742.4, "triple_zeta": 2723.8, "quadruple_zeta": 2717.0}, "triple_over_quadruple_in_%": 0.2}, {"distance_Å": 0.9, "r²SCAN_eV": {"double_zeta": 321.2, "triple_zeta": 318.3, "quadruple_zeta": 316.9}, "triple_over_quadruple_in_%": 0.5}, {"distance_Å": 1.4, "r²SCAN_eV": {"double_zeta": 26.19, "triple_zeta": 25.63, "quadruple_zeta": 25.41}, "triple_over_quadruple_in_%": 0.9}, {"distance_Å": 1.6, "r²SCAN_eV": {"double_zeta": 7.914, "triple_zeta": 7.601, "quadruple_zeta": 7.5}, "triple_over_quadruple_in_%": 1.4}], "against_VASP": {"about": "How close VASP's PAW files can come. These are other runs than those above: r²SCAN without spin and with Fermi smearing of 0.3 eV, for the pair and its atoms, so that both codes treat spin and occupations alike. The values are free energies. VASP had its PBE-made files, a cubic box of 11 Å and the stated cutoff. Its error is against PySCF with all electrons, and includes those of its frozen cores, its overlapping spheres, its cutoff and its box, and that of PySCF's basis. The box's reached 3.5% in tests with Cs, at 3 eV. VASP's error is given as a percentage only where the all-electron repulsion is over 3 eV. A null is a run that didn't converge or finish, as VASP's may not where its spheres overlap far.", "values": [{"distance_Å": 1.0, "all_electrons_eV": 189.4, "VASP_eV": {"Nb_pv and Pd at 400 eV": 119.3, "Nb_sv and Pd_pv at 400 eV": 172.9, "Nb_sv_GW and Pd_sv_GW at 900 eV": 204.9}, "error_in_%": {"Nb_pv and Pd at 400 eV": -37.0, "Nb_sv and Pd_pv at 400 eV": -8.7, "Nb_sv_GW and Pd_sv_GW at 900 eV": 8.2}}, {"distance_Å": 1.1, "all_electrons_eV": 114.9, "VASP_eV": {"Nb_pv and Pd at 400 eV": 75.97, "Nb_sv and Pd_pv at 400 eV": 110.0, "Nb_sv_GW and Pd_sv_GW at 900 eV": 122.3}, "error_in_%": {"Nb_pv and Pd at 400 eV": -33.9, "Nb_sv and Pd_pv at 400 eV": -4.3, "Nb_sv_GW and Pd_sv_GW at 900 eV": 6.5}}, {"distance_Å": 1.2, "all_electrons_eV": 69.75, "VASP_eV": {"Nb_pv and Pd at 400 eV": 49.0, "Nb_sv and Pd_pv at 400 eV": 68.9, "Nb_sv_GW and Pd_sv_GW at 900 eV": 73.18}, "error_in_%": {"Nb_pv and Pd at 400 eV": -29.8, "Nb_sv and Pd_pv at 400 eV": -1.2, "Nb_sv_GW and Pd_sv_GW at 900 eV": 4.9}}, {"distance_Å": 1.3, "all_electrons_eV": 41.73, "VASP_eV": {"Nb_pv and Pd at 400 eV": 32.17, "Nb_sv and Pd_pv at 400 eV": 41.99, "Nb_sv_GW and Pd_sv_GW at 900 eV": 43.3}, "error_in_%": {"Nb_pv and Pd at 400 eV": -22.9, "Nb_sv and Pd_pv at 400 eV": 0.6, "Nb_sv_GW and Pd_sv_GW at 900 eV": 3.8}}, {"distance_Å": 1.4, "all_electrons_eV": 24.14, "VASP_eV": {"Nb_pv and Pd at 400 eV": 20.94, "Nb_sv and Pd_pv at 400 eV": 24.79, "Nb_sv_GW and Pd_sv_GW at 900 eV": 24.76}, "error_in_%": {"Nb_pv and Pd at 400 eV": -13.3, "Nb_sv and Pd_pv at 400 eV": 2.7, "Nb_sv_GW and Pd_sv_GW at 900 eV": 2.6}}, {"distance_Å": 1.5, "all_electrons_eV": 13.12, "VASP_eV": {"Nb_pv and Pd at 400 eV": 12.75, "Nb_sv and Pd_pv at 400 eV": 13.94, "Nb_sv_GW and Pd_sv_GW at 900 eV": 13.3}, "error_in_%": {"Nb_pv and Pd at 400 eV": -2.8, "Nb_sv and Pd_pv at 400 eV": 6.2, "Nb_sv_GW and Pd_sv_GW at 900 eV": 1.3}}, {"distance_Å": 1.6, "all_electrons_eV": 6.265, "VASP_eV": {"Nb_pv and Pd at 400 eV": 6.847, "Nb_sv and Pd_pv at 400 eV": 7.044, "Nb_sv_GW and Pd_sv_GW at 900 eV": 6.286}, "error_in_%": {"Nb_pv and Pd at 400 eV": 9.3, "Nb_sv and Pd_pv at 400 eV": 12.4, "Nb_sv_GW and Pd_sv_GW at 900 eV": 0.3}}, {"distance_Å": 1.8, "all_electrons_eV": -0.559, "VASP_eV": {"Nb_pv and Pd at 400 eV": 0.003, "Nb_sv and Pd_pv at 400 eV": -0.163, "Nb_sv_GW and Pd_sv_GW at 900 eV": -0.573}}, {"distance_Å": 2.0, "all_electrons_eV": -3.014, "VASP_eV": {"Nb_pv and Pd at 400 eV": -2.797, "Nb_sv and Pd_pv at 400 eV": -2.913, "Nb_sv_GW and Pd_sv_GW at 900 eV": -3.021}}, {"distance_Å": 2.2, "all_electrons_eV": -3.655, "VASP_eV": {"Nb_pv and Pd at 400 eV": -3.598, "Nb_sv and Pd_pv at 400 eV": -3.652, "Nb_sv_GW and Pd_sv_GW at 900 eV": -3.66}}, {"distance_Å": 2.4, "all_electrons_eV": -3.51, "VASP_eV": {"Nb_pv and Pd at 400 eV": -3.516, "Nb_sv and Pd_pv at 400 eV": -3.529, "Nb_sv_GW and Pd_sv_GW at 900 eV": -3.515}}]}, "notes_on_the_results": {"doubts": ["At 0.6, 1.1, 2, 2.2 Å a coupled-cluster amplitude is over 0.25, so one determinant describes the pair poorly, and MP2 and CCSD(T) are less sure there."]}, "run_times": ["a free atom's levels in PySCF, in r²SCAN and then Hartree–Fock, to choose its frozen core, 2 runs (1 atoms): 4 to 13 s each on 16 vCPUs (AMD EPYC).", "all-electron runs of a free atom in PySCF: a search of its configurations in r²SCAN, and then LDA, PBE0, ωB97M-V, Hartree–Fock, MP2 and CCSD(T), 2 runs (1 atoms): 96 to 170 s each on 16 vCPUs (AMD EPYC).", "all-electron runs of the pair at each distance in PySCF: a search of its configurations in r²SCAN, and then LDA, PBE0, ωB97M-V, Hartree–Fock, MP2 and CCSD(T) (2 atoms): 8,197 s on 32 vCPUs (AMD EPYC).", "a search of the pair's configurations, in all-electron Hartree–Fock in PySCF (2 atoms): 3,707 s on 16 vCPUs (AMD EPYC).", "all-electron runs of a free atom in PySCF, from each high-spin filling of its s and d orbitals: r²SCAN, LDA, PBE0, ωB97M-V, Hartree–Fock, MP2 and CCSD(T), 2 runs (1 atoms): 70 to 182 s each on 16 vCPUs (AMD EPYC).", "all-electron r²SCAN single points without spin in PySCF, of the pair and its atoms (2 atoms): 260 s on 16 vCPUs (AMD EPYC)."]}